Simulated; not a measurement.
{"material": "amorphous Ti₀.₆Hf₀.₄O₂ on Ge", "family": "amorphous insulators on silicon, germanium and other cubic channels", "design": {"channel": "Ge", "host": "Ti", "guest": "Hf", "share": 0.4, "nitrogen": 0}, "what": "one periodic stack of amorphous Ti₀.₆Hf₀.₄O₂ and Ge(001), with two interfaces", "formula": "Hf16Ti24Ge88O96", "method": "A stack is periodic, with two abrupt interfaces on Ge(001), and has no native oxide, interlayer, hydrogen or fixed charge. The insulator has just enough extra anions to take the electrons of the faces' cut bonds. The insulator was melted and quenched between the faces by the learned potential PET-MAD, with every mass set to 25 u, under restraints that keep the channel whole, its back bonds free of anions, the anions apart and the film unpolarised. Then r²SCAN relaxed it for up to about eight steps at one k-point, with the channel's inner planes held, and lined up the two sides by the potentials at their atoms. The insulator's edges are medians over 6 cells of the glass alone, which PET-MAD quenched and r²SCAN relaxed. They are from PBE0 with 1/ε∞ of exact exchange, in one snapshot of PET-MAD's zero-point and 300 K vibrations. The channel's edges are HSE06's at r²SCAN's lattice, with the valence edge raised as spin–orbit coupling raises r²SCAN's. The code is our DFT code, but for the channel's lattice and spin–orbit shift and the glass's ε∞, which are VASP's.", "check_against_measurements": {"summary": "This method failed its check, against internal photoemission from one group on 12 channels and photoemission from seven groups on silicon. Between channels, a change in the insulator's conduction edge over the channel's valence edge was 0.68 eV off (root mean square), where 0.5 was allowed and predicting no change gives 0.70. A change of insulator was 0.69 eV off for electrons, against 0.64, and 0.87 for holes, against 0.92. Without silica, both were about twice as far off as predicting no change. Against internal photoemission, the conduction edges of insulators other than silica lay 0.5 eV too low on silicon, on average, and 0.5 eV too high on germanium. Barriers for holes were 0.7 eV too high on average, and Al₂O₃'s and HfO₂'s on silicon 0.9 to 2.3 eV too high. Nine of the alloy channels weren't compared, SiGe among them. The channel's gap, which the barrier for electrons subtracts, is unchecked, as are the density, the permittivity and the bonds.", "properties": {}}, "caveats": ["The potential feels no long-range field, and it sets where the ions near the interface end up, and so the interface's dipole. Melting eight pairs again in r²SCAN moved their mean barriers by up to 0.7 eV, and the standard errors leave that out.", "A stack has a gap if r²SCAN gives it over 0.3 eV at its one k-point. The others are averaged in, and the mean is unsound if they are the majority.", "By our own rule, a cell is partly crystallised if its cations' strongest Bragg peak is over half a perfect crystal's. Glassy ones have 0.15 to 0.4 of it, and some lie between.", "The hybrid's gaps of these glasses can miss those of real films by about 2 eV either way. Silica's is 9.9 eV against a measured 8.9 (Afanas'ev and Stesmans, 2000)."], "this_stack": {"electron_barrier_ev": 1.972, "hole_barrier_ev": 2.322, "r2scan_gap_at_one_k_point_ev": 0.424}, "mean_of_all_stacks": {"electron_barrier_ev": 1.535, "hole_barrier_ev": 2.761, "percent_with_a_gap": 100.0}, "partly_crystallised": false, "strongest_bragg_peak_of_the_cations": 0.471, "mean_atom_of_the_channel_faces": {"bonds_to_insulator_anions": 2.0, "bonds_to_insulator_cations": 0.0, "bonds_along_the_face": 0.0, "share_with_under_four_bonds": 0.062}, "largest_force_left_ev_angstrom": 0.066, "quench_ps": 13.8, "structure_from_learned_potential": {"lattice_angstrom": [[11.361, 0.0, 0.0], [0.0, 11.361, 0.0], [0.0, 0.0, 30.642]], "sites_fractional": [["Ge", 0.9706, 0.9755, 0.457], ["Ge", 0.2558, 0.2515, 0.4778], ["Ge", 0.0183, 0.5217, 0.4659], ["Ge", 0.2366, 0.7371, 0.4658], ["Ge", 0.5146, 0.0225, 0.4583], ["Ge", 0.7342, 0.2251, 0.4617], ["Ge", 0.4732, 0.4766, 0.4678], ["Ge", 0.7442, 0.7627, 0.4542], ["Ge", 0.1284, 0.3676, 0.4228], ["Ge", 0.3636, 0.1341, 0.4185], ["Ge", 0.1279, 0.8734, 0.4168], ["Ge", 0.3744, 0.6231, 0.4196], ["Ge", 0.6222, 0.3749, 0.4203], ["Ge", 0.8712, 0.1247, 0.4131], ["Ge", 0.6175, 0.883, 0.4107], ["Ge", 0.8711, 0.6187, 0.4176], ["Ge", 0.0021, 0.2539, 0.3723], ["Ge", 0.2511, 0.0012, 0.3717], ["Ge", 0.9984, 0.7469, 0.3717], ["Ge", 0.2471, 0.4976, 0.3732], ["Ge", 0.4981, 0.2504, 0.3722], ["Ge", 0.7493, 0.0007, 0.3675], ["Ge", 0.4954, 0.7466, 0.3711], ["Ge", 0.7464, 0.4963, 0.3721], ["Ge", 0.125, 0.125, 0.3244], ["Ge", 0.375, 0.375, 0.3244], ["Ge", 0.125, 0.625, 0.3244], ["Ge", 0.375, 0.875, 0.3244], ["Ge", 0.625, 0.125, 0.3244], ["Ge", 0.875, 0.375, 0.3244], ["Ge", 0.625, 0.625, 0.3244], ["Ge", 0.875, 0.875, 0.3244], ["Ge", 0.0, 0.0, 0.2781], ["Ge", 0.25, 0.25, 0.2781], ["Ge", 0.0, 0.5, 0.2781], ["Ge", 0.25, 0.75, 0.2781], ["Ge", 0.5, 0.0, 0.2781], ["Ge", 0.75, 0.25, 0.2781], ["Ge", 0.5, 0.5, 0.2781], ["Ge", 0.75, 0.75, 0.2781], ["Ge", 0.125, 0.375, 0.2317], ["Ge", 0.375, 0.125, 0.2317], ["Ge", 0.125, 0.875, 0.2317], ["Ge", 0.375, 0.625, 0.2317], ["Ge", 0.625, 0.375, 0.2317], ["Ge", 0.875, 0.125, 0.2317], ["Ge", 0.625, 0.875, 0.2317], ["Ge", 0.875, 0.625, 0.2317], ["Ge", 0.0, 0.25, 0.1854], ["Ge", 0.25, 0.0, 0.1854], ["Ge", 0.0, 0.75, 0.1854], ["Ge", 0.25, 0.5, 0.1854], ["Ge", 0.5, 0.25, 0.1854], ["Ge", 0.75, 0.0, 0.1854], ["Ge", 0.5, 0.75, 0.1854], ["Ge", 0.75, 0.5, 0.1854], ["Ge", 0.125, 0.125, 0.139], ["Ge", 0.375, 0.375, 0.139], ["Ge", 0.125, 0.625, 0.139], ["Ge", 0.375, 0.875, 0.139], ["Ge", 0.625, 0.125, 0.139], ["Ge", 0.875, 0.375, 0.139], ["Ge", 0.625, 0.625, 0.139], ["Ge", 0.875, 0.875, 0.139], ["Ge", 0.0077, 0.9904, 0.0933], ["Ge", 0.2443, 0.2572, 0.0918], ["Ge", 0.002, 0.4954, 0.0921], ["Ge", 0.2578, 0.7439, 0.0909], ["Ge", 0.502, 0.9981, 0.0892], ["Ge", 0.7522, 0.2443, 0.0886], ["Ge", 0.5127, 0.4852, 0.0914], ["Ge", 0.7454, 0.7571, 0.0918], ["Ge", 0.1194, 0.3755, 0.0403], ["Ge", 0.37, 0.1296, 0.0482], ["Ge", 0.1282, 0.8651, 0.0449], ["Ge", 0.3886, 0.612, 0.0482], ["Ge", 0.6252, 0.3577, 0.0361], ["Ge", 0.878, 0.1043, 0.047], ["Ge", 0.6283, 0.8765, 0.0384], ["Ge", 0.866, 0.6174, 0.0519], ["Ge", 0.0044, 0.2184, 0.9984], ["Ge", 0.2248, 0.0257, 0.0045], ["Ge", 0.9861, 0.7395, 0.0043], ["Ge", 0.2772, 0.4842, 0.9987], ["Ge", 0.4649, 0.25, 0.9899], ["Ge", 0.769, 0.9934, 0.9897], ["Ge", 0.5277, 0.7118, 0.9987], ["Ge", 0.7431, 0.5146, 0.9981], ["O", 0.7053, 0.1385, 0.9756], ["O", 0.6038, 0.9911, 0.6276], ["O", 0.2548, 0.5617, 0.9505], ["O", 0.2352, 0.0859, 0.7835], ["Ti", 0.7753, 0.0118, 0.629], ["Hf", 0.264, 0.2269, 0.8197], ["Hf", 0.9707, 0.5287, 0.9153], ["Ti", 0.2729, 0.0059, 0.648], ["O", 0.8379, 0.0541, 0.6811], ["O", 0.8775, 0.2887, 0.687], ["O", 0.8704, 0.6554, 0.8001], ["Ti", 0.5369, 0.8134, 0.7686], ["O", 0.5496, 0.2537, 0.6662], ["O", 0.2849, 0.7725, 0.5178], ["O", 0.9013, 0.1498, 0.8682], ["O", 0.1167, 0.6406, 0.4723], ["Ti", 0.3621, 0.5422, 0.647], ["Ti", 0.8353, 0.5712, 0.7504], ["O", 0.4046, 0.9105, 0.6721], ["O", 0.4972, 0.4621, 0.6241], ["O", 0.743, 0.8243, 0.8726], ["O", 0.9448, 0.5487, 0.7005], ["O", 0.3026, 0.1662, 0.6543], ["O", 0.4409, 0.6949, 0.663], ["O", 0.6557, 0.2752, 0.7395], ["Ti", 0.0642, 0.8648, 0.6252], ["O", 0.3669, 0.3689, 0.9774], ["O", 0.6383, 0.3159, 0.8258], ["O", 0.2074, 0.9213, 0.7069], ["O", 0.4438, 0.4445, 0.8803], ["Hf", 0.5507, 0.278, 0.8792], ["O", 0.4983, 0.5127, 0.5226], ["O", 0.6453, 0.6275, 0.5903], ["O", 0.7219, 0.9097, 0.5539], ["O", 0.9394, 0.4056, 0.8687], ["O", 0.7721, 0.1445, 0.5959], ["O", 0.5312, 0.9372, 0.8044], ["O", 0.8609, 0.8604, 0.4738], ["O", 0.5227, 0.7096, 0.8716], ["O", 0.5082, 0.8094, 0.5812], ["O", 0.0738, 0.4007, 0.6631], ["O", 0.8992, 0.5887, 0.6199], ["Hf", 0.3472, 0.0583, 0.902], ["O", 0.7391, 0.4672, 0.5419], ["O", 0.8994, 0.4268, 0.7784], ["O", 0.996, 0.0039, 0.5116], ["O", 0.1983, 0.1569, 0.8817], ["Ti", 0.8905, 0.4258, 0.6548], ["O", 0.0162, 0.689, 0.9499], ["O", 0.0191, 0.8611, 0.8796], ["O", 0.2772, 0.8954, 0.8776], ["O", 0.3427, 0.9626, 0.5917], ["O", 0.2955, 0.3859, 0.6411], ["Ti", 0.1138, 0.523, 0.7098], ["O", 0.3065, 0.9897, 0.9588], ["O", 0.3844, 0.7701, 0.748], ["O", 0.856, 0.4827, 0.9606], ["Hf", 0.0457, 0.4489, 0.8159], ["O", 0.8065, 0.9859, 0.9317], ["O", 0.1515, 0.8395, 0.7948], ["O", 0.081, 0.1788, 0.6994], ["O", 0.3009, 0.6741, 0.8733], ["O", 0.4588, 0.1904, 0.9359], ["Ti", 0.5232, 0.562, 0.8468], ["O", 0.7751, 0.9978, 0.813], ["O", 0.4896, 0.9422, 0.8949], ["O", 0.2341, 0.6167, 0.6879], ["Ti", 0.5895, 0.4885, 0.5707], ["Hf", 0.4387, 0.2796, 0.6218], ["Hf", 0.1557, 0.7789, 0.8541], ["O", 0.7755, 0.6854, 0.7134], ["Hf", 0.5656, 0.8297, 0.6574], ["O", 0.8337, 0.7066, 0.5459], ["O", 0.125, 0.0146, 0.6292], ["O", 0.8043, 0.2525, 0.5111], ["Ti", 0.9234, 0.1577, 0.7143], ["O", 0.644, 0.7239, 0.4963], ["O", 0.6106, 0.3219, 0.579], ["Ti", 0.6648, 0.7587, 0.5547], ["O", 0.6046, 0.8548, 0.7184], ["O", 0.0965, 0.589, 0.8623], ["O", 0.477, 0.9614, 0.508], ["O", 0.7402, 0.8081, 0.6379], ["O", 0.8845, 0.3762, 0.5954], ["O", 0.3214, 0.6053, 0.596], ["O", 0.9121, 0.9489, 0.6048], ["O", 0.1021, 0.5574, 0.766], ["Ti", 0.7542, 0.6763, 0.8398], ["Hf", 0.0425, 0.2499, 0.8888], ["O", 0.64, 0.619, 0.9746], ["O", 0.2396, 0.4184, 0.8254], ["Ti", 0.3577, 0.4388, 0.763], ["Hf", 0.8854, 0.8189, 0.9153], ["Ti", 0.1487, 0.9702, 0.7606], ["O", 0.0787, 0.2692, 0.822], ["O", 0.388, 0.2954, 0.7767], ["Hf", 0.3282, 0.7764, 0.58], ["O", 0.6977, 0.4852, 0.7519], ["Hf", 0.9071, 0.8773, 0.5456], ["Hf", 0.2603, 0.5041, 0.8883], ["O", 0.863, 0.651, 0.8896], ["O", 0.2229, 0.8076, 0.6332], ["Ti", 0.7401, 0.3376, 0.7814], ["O", 0.6257, 0.1216, 0.477], ["O", 0.4459, 0.166, 0.5729], ["O", 0.8515, 0.2025, 0.7716], ["O", 0.4442, 0.5437, 0.7966], ["Ti", 0.1849, 0.2917, 0.6791], ["O", 0.9964, 0.0305, 0.7654], ["O", 0.2137, 0.3878, 0.7272], ["O", 0.6373, 0.718, 0.7984], ["Ti", 0.8955, 0.0894, 0.8107], ["Ti", 0.4106, 0.7924, 0.8992], ["Ti", 0.7703, 0.1764, 0.922], ["O", 0.6529, 0.1217, 0.8798], ["Hf", 0.6381, 0.9602, 0.8545], ["Ti", 0.315, 0.7814, 0.6961], ["O", 0.0542, 0.8049, 0.5705], ["Ti", 0.8506, 0.7032, 0.6627], ["O", 0.736, 0.4598, 0.6617], ["O", 0.4117, 0.1761, 0.8541], ["O", 0.9755, 0.5039, 0.5205], ["Ti", 0.7659, 0.2871, 0.5682], ["O", 0.6794, 0.5363, 0.8495], ["O", 0.3639, 0.3681, 0.4716], ["O", 0.6896, 0.3107, 0.9187], ["Hf", 0.6029, 0.3961, 0.698], ["O", 0.4374, 0.7573, 0.9552], ["O", 0.4409, 0.4671, 0.7111], ["O", 0.1245, 0.3994, 0.9133], ["O", 0.9353, 0.2342, 0.9455], ["O", 0.1211, 0.1247, 0.9794], ["O", 0.9803, 0.7907, 0.6686], ["Hf", 0.5042, 0.0068, 0.5704], ["O", 0.8769, 0.8397, 0.9834], ["Ti", 0.8679, 0.5466, 0.5618]]}, "structure_after_r2scan": {"lattice_angstrom": [[11.361, 0.0, 0.0], [0.0, 11.361, 0.0], [0.0, 0.0, 30.642]], "sites_fractional": [["Ge", 0.9728, 0.9806, 0.4585], ["Ge", 0.2637, 0.2588, 0.4848], ["Ge", 0.0238, 0.5243, 0.4678], ["Ge", 0.2379, 0.7416, 0.4659], ["Ge", 0.5172, 0.0278, 0.4598], ["Ge", 0.7344, 0.2302, 0.4629], ["Ge", 0.4765, 0.4831, 0.4698], ["Ge", 0.7491, 0.7688, 0.4559], ["Ge", 0.1343, 0.3659, 0.423], ["Ge", 0.3612, 0.1394, 0.4196], ["Ge", 0.1276, 0.8776, 0.4174], ["Ge", 0.3765, 0.6269, 0.4205], ["Ge", 0.6228, 0.379, 0.4212], ["Ge", 0.8729, 0.1288, 0.4146], ["Ge", 0.6192, 0.8856, 0.4112], ["Ge", 0.8737, 0.6215, 0.4184], ["Ge", 0.0045, 0.2559, 0.3723], ["Ge", 0.2532, 0.0036, 0.3718], ["Ge", 0.0005, 0.7489, 0.3725], ["Ge", 0.249, 0.4989, 0.3742], ["Ge", 0.4985, 0.2514, 0.3733], ["Ge", 0.7518, 0.0036, 0.3687], ["Ge", 0.4972, 0.7483, 0.3711], ["Ge", 0.7485, 0.4982, 0.3724], ["Ge", 0.125, 0.125, 0.3244], ["Ge", 0.375, 0.375, 0.3244], ["Ge", 0.125, 0.625, 0.3244], ["Ge", 0.375, 0.875, 0.3244], ["Ge", 0.625, 0.125, 0.3244], ["Ge", 0.875, 0.375, 0.3244], ["Ge", 0.625, 0.625, 0.3244], ["Ge", 0.875, 0.875, 0.3244], ["Ge", 0.0, 0.0, 0.2781], ["Ge", 0.25, 0.25, 0.2781], ["Ge", 0.0, 0.5, 0.2781], ["Ge", 0.25, 0.75, 0.2781], ["Ge", 0.5, 0.0, 0.2781], ["Ge", 0.75, 0.25, 0.2781], ["Ge", 0.5, 0.5, 0.2781], ["Ge", 0.75, 0.75, 0.2781], ["Ge", 0.125, 0.375, 0.2317], ["Ge", 0.375, 0.125, 0.2317], ["Ge", 0.125, 0.875, 0.2317], ["Ge", 0.375, 0.625, 0.2317], ["Ge", 0.625, 0.375, 0.2317], ["Ge", 0.875, 0.125, 0.2317], ["Ge", 0.625, 0.875, 0.2317], ["Ge", 0.875, 0.625, 0.2317], ["Ge", 0.0, 0.25, 0.1854], ["Ge", 0.25, 0.0, 0.1854], ["Ge", 0.0, 0.75, 0.1854], ["Ge", 0.25, 0.5, 0.1854], ["Ge", 0.5, 0.25, 0.1854], ["Ge", 0.75, 0.0, 0.1854], ["Ge", 0.5, 0.75, 0.1854], ["Ge", 0.75, 0.5, 0.1854], ["Ge", 0.125, 0.125, 0.139], ["Ge", 0.375, 0.375, 0.139], ["Ge", 0.125, 0.625, 0.139], ["Ge", 0.375, 0.875, 0.139], ["Ge", 0.625, 0.125, 0.139], ["Ge", 0.875, 0.375, 0.139], ["Ge", 0.625, 0.625, 0.139], ["Ge", 0.875, 0.875, 0.139], ["Ge", 0.0068, 0.9919, 0.0937], ["Ge", 0.2441, 0.2579, 0.0925], ["Ge", 0.0014, 0.4961, 0.0934], ["Ge", 0.2561, 0.7462, 0.0923], ["Ge", 0.5023, 0.9983, 0.0907], ["Ge", 0.7507, 0.2452, 0.0899], ["Ge", 0.511, 0.4869, 0.0921], ["Ge", 0.7449, 0.7585, 0.0929], ["Ge", 0.1175, 0.3777, 0.0413], ["Ge", 0.3723, 0.1309, 0.0499], ["Ge", 0.1285, 0.8662, 0.0452], ["Ge", 0.3864, 0.6164, 0.05], ["Ge", 0.625, 0.3595, 0.0374], ["Ge", 0.8769, 0.1086, 0.0484], ["Ge", 0.6292, 0.8798, 0.0396], ["Ge", 0.8663, 0.619, 0.0538], ["Ge", 0.0038, 0.2213, 0.0007], ["Ge", 0.2266, 0.0289, 0.0073], ["Ge", 0.981, 0.7445, 0.0071], ["Ge", 0.2741, 0.4885, 0.0025], ["Ge", 0.4645, 0.2554, 0.9932], ["Ge", 0.7693, 0.9974, 0.9924], ["Ge", 0.5281, 0.7154, 0.0021], ["Ge", 0.7426, 0.5165, 0.0015], ["O", 0.7025, 0.1415, 0.978], ["O", 0.6073, 0.0026, 0.6291], ["O", 0.2522, 0.5676, 0.9547], ["O", 0.2372, 0.0917, 0.7878], ["Ti", 0.7791, 0.0213, 0.6302], ["Hf", 0.2644, 0.2374, 0.8217], ["Hf", 0.9633, 0.5355, 0.9175], ["Ti", 0.2804, 0.0189, 0.6467], ["O", 0.8433, 0.065, 0.6817], ["O", 0.884, 0.3009, 0.6895], ["O", 0.8633, 0.6496, 0.8053], ["Ti", 0.5401, 0.8353, 0.7685], ["O", 0.5444, 0.2644, 0.668], ["O", 0.2881, 0.7826, 0.5173], ["O", 0.9003, 0.1549, 0.8697], ["O", 0.1238, 0.6402, 0.475], ["Ti", 0.3675, 0.5598, 0.6478], ["Ti", 0.8338, 0.5787, 0.7526], ["O", 0.4057, 0.924, 0.6728], ["O", 0.502, 0.4763, 0.6264], ["O", 0.7438, 0.8342, 0.8746], ["O", 0.9476, 0.559, 0.7027], ["O", 0.3038, 0.1805, 0.6534], ["O", 0.4469, 0.7057, 0.6658], ["O", 0.6581, 0.2806, 0.7404], ["Ti", 0.0687, 0.8759, 0.6273], ["O", 0.3652, 0.3732, 0.9833], ["O", 0.6515, 0.323, 0.8285], ["O", 0.2094, 0.9252, 0.7112], ["O", 0.4362, 0.4525, 0.8842], ["Hf", 0.5539, 0.2899, 0.8798], ["O", 0.503, 0.525, 0.5243], ["O", 0.6455, 0.6427, 0.5934], ["O", 0.7242, 0.9195, 0.5567], ["O", 0.9387, 0.4135, 0.8697], ["O", 0.7743, 0.1558, 0.5973], ["O", 0.5272, 0.957, 0.8052], ["O", 0.8637, 0.866, 0.4761], ["O", 0.5237, 0.7427, 0.8692], ["O", 0.5088, 0.8222, 0.5827], ["O", 0.0775, 0.4141, 0.6648], ["O", 0.902, 0.599, 0.6222], ["Hf", 0.3483, 0.073, 0.9049], ["O", 0.7429, 0.4823, 0.5442], ["O", 0.9025, 0.4314, 0.7778], ["O", 0.0, 0.0105, 0.513], ["O", 0.1984, 0.1693, 0.8844], ["Ti", 0.8948, 0.4381, 0.6564], ["O", 0.0101, 0.6912, 0.9534], ["O", 0.0222, 0.8595, 0.8842], ["O", 0.277, 0.9007, 0.8824], ["O", 0.3458, 0.978, 0.5913], ["O", 0.3012, 0.402, 0.6439], ["Ti", 0.1163, 0.5365, 0.7117], ["O", 0.3086, 0.9996, 0.9611], ["O", 0.3891, 0.7846, 0.7497], ["O", 0.8546, 0.4824, 0.9639], ["Hf", 0.0439, 0.4565, 0.8172], ["O", 0.8058, 0.9901, 0.9346], ["O", 0.1544, 0.8468, 0.7999], ["O", 0.0878, 0.1942, 0.7032], ["O", 0.3122, 0.6742, 0.8766], ["O", 0.4587, 0.2007, 0.9387], ["Ti", 0.4942, 0.5849, 0.8524], ["O", 0.7734, 0.0073, 0.815], ["O", 0.4891, 0.9583, 0.8982], ["O", 0.2387, 0.6302, 0.6906], ["Ti", 0.5938, 0.5023, 0.5727], ["Hf", 0.4412, 0.2942, 0.6218], ["Hf", 0.1602, 0.7822, 0.8582], ["O", 0.7801, 0.6967, 0.7163], ["Hf", 0.568, 0.842, 0.6583], ["O", 0.8368, 0.7164, 0.5488], ["O", 0.1268, 0.0258, 0.6341], ["O", 0.8028, 0.2638, 0.5122], ["Ti", 0.9292, 0.1689, 0.7154], ["O", 0.6487, 0.7308, 0.4978], ["O", 0.6161, 0.3368, 0.5825], ["Ti", 0.6662, 0.7691, 0.5556], ["O", 0.6081, 0.8761, 0.7185], ["O", 0.0965, 0.5981, 0.8668], ["O", 0.4805, 0.9666, 0.5095], ["O", 0.7455, 0.8221, 0.6416], ["O", 0.8871, 0.3866, 0.5973], ["O", 0.3265, 0.6221, 0.597], ["O", 0.917, 0.9584, 0.6064], ["O", 0.105, 0.5675, 0.7684], ["Ti", 0.741, 0.6855, 0.8421], ["Hf", 0.0398, 0.2576, 0.8898], ["O", 0.6393, 0.621, 0.9791], ["O", 0.2323, 0.425, 0.8307], ["Ti", 0.3587, 0.4531, 0.7634], ["Hf", 0.883, 0.8227, 0.9175], ["Ti", 0.1516, 0.9753, 0.7646], ["O", 0.0764, 0.2757, 0.8231], ["O", 0.3881, 0.3113, 0.7806], ["Hf", 0.3282, 0.7913, 0.5795], ["O", 0.6967, 0.4928, 0.7548], ["Hf", 0.9125, 0.8851, 0.5476], ["Hf", 0.2532, 0.5078, 0.8928], ["O", 0.8515, 0.6551, 0.8934], ["O", 0.2277, 0.8215, 0.6343], ["Ti", 0.7449, 0.3428, 0.7816], ["O", 0.6268, 0.1268, 0.4792], ["O", 0.4562, 0.177, 0.574], ["O", 0.8564, 0.2083, 0.772], ["O", 0.4303, 0.5622, 0.8001], ["Ti", 0.1891, 0.3052, 0.6797], ["O", 0.9997, 0.0345, 0.7684], ["O", 0.2169, 0.4011, 0.7287], ["O", 0.6468, 0.7455, 0.7977], ["Ti", 0.8961, 0.0956, 0.812], ["Ti", 0.4125, 0.8084, 0.9025], ["Ti", 0.7668, 0.1793, 0.9242], ["O", 0.6504, 0.128, 0.8819], ["Hf", 0.6348, 0.9663, 0.8552], ["Ti", 0.3161, 0.7954, 0.6986], ["O", 0.0603, 0.8152, 0.5723], ["Ti", 0.8544, 0.7153, 0.6651], ["O", 0.74, 0.4691, 0.665], ["O", 0.4119, 0.1904, 0.8569], ["O", 0.9808, 0.5091, 0.5226], ["Ti", 0.7693, 0.2978, 0.5697], ["O", 0.6497, 0.555, 0.8529], ["O", 0.3705, 0.3731, 0.4773], ["O", 0.688, 0.3156, 0.922], ["Hf", 0.6057, 0.4033, 0.6995], ["O", 0.4431, 0.7627, 0.9576], ["O", 0.4482, 0.4792, 0.7146], ["O", 0.1167, 0.4051, 0.9183], ["O", 0.9359, 0.2341, 0.9477], ["O", 0.1206, 0.1266, 0.9841], ["O", 0.9864, 0.8004, 0.6709], ["Hf", 0.5123, 0.0179, 0.5709], ["O", 0.8707, 0.843, 0.9863], ["Ti", 0.8741, 0.5562, 0.5637]]}, "definitions": "The barrier for holes is the channel's valence edge less the insulator's, and that for electrons is the insulator's conduction edge less the channel's. By our own rule, the glass's valence edge passes over one filled level for every 20 anions, which in oxides usually puts it 0.2 to 0.7 eV under the highest, and with nitrogen can put it further. Its conduction edge passes over up to as many empty levels that are spread over fewer than ten atoms.", "run_times": ["r²SCAN and HSE06 on the channel's crystal in our DFT code (8 atoms): 44 s on 16 vCPUs (Intel Xeon).", "melt, quench and vibrations of the glass with PET-MAD, 6 runs (105 atoms): 894 to 1,101 s each on 4 vCPUs (Intel Xeon).", "r²SCAN relaxation of the glass in our DFT code, 6 runs (105 atoms): 194 to 494 s each on 16 vCPUs (AMD EPYC).", "levels of the glass in our DFT code, once with HSE06 and twice with dielectric-dependent PBE0, 6 runs (105 atoms): 345 to 821 s each on 16 vCPUs (AMD EPYC, Intel Xeon).", "melt and quench of the insulator on the channel with PET-MAD, 10 runs (224 atoms): 819 to 1,244 s each on 16 vCPUs (AMD EPYC, Intel Xeon).", "r²SCAN relaxation of the stack in our DFT code, 10 runs (224 atoms): 231 to 688 s each on 16 vCPUs (AMD EPYC, Intel Xeon)."]}